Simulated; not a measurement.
{"formula": "Li2GaAlTe4", "space_group": "I-4", "property": "relaxed structure and formation energy", "method": {"name": "r²SCAN+rVV10", "program": "dft"}, "notes": ["A learned potential took the relaxation's first steps, and DFT finished it. No distortion of lower symmetry was looked for, except any that an order of spins or orbitals brings, so the crystal may be unstable against one.", "The values with spin–orbit coupling rest on a further run, with no atom moved. All the others leave it out.", "The hull is built from a list of measured and predicted phases of these elements, in the same method. Most of those were relaxed by a learned potential and then loosely by DFT, which in a few left the potential's cell as it was.", "A label such as Li1 counts that element's sites, in the structure's order.", "Our list of phases has no other structure of this formula, so none was compared.", "The gap in r²SCAN+rVV10 is typically 20 to 30% too narrow, by our tests.", "With spin–orbit coupling a gap in r²SCAN+rVV10 is usually too narrow, so it needn't be nearer the real one than the gap without."], "values": {"formation_energy_eV_per_atom": -0.771, "energy_above_hull_meV_per_atom": 1, "cohesive_energy_eV_per_atom": 3.27, "band_gap_eV": 2.0, "gap_is_direct": false, "least_direct_gap_eV": 2.54, "density_g_per_cm3": 4.36, "volume_Å3_per_atom": 29.58, "magnetic_order": "none", "formation_energy_with_spin_orbit_eV_per_atom": -0.763, "band_gap_with_spin_orbit_eV": 1.79, "least_direct_gap_with_spin_orbit_eV": 2.31, "dimensions_of_bonding": 3, "is_polar": false, "nearest_neighbours_Å": {"Al–Te": 2.62, "Ga–Te": 2.62, "Li–Te": 2.74}, "neighbours": {"Li1": "4 Te at 2.75 Å [LiTe₄ tetrahedron, angles 107 to 115°]", "Li2": "4 Te at 2.74 Å [LiTe₄ tetrahedron, angles 107 to 116°]", "Ga": "4 Te at 2.62 Å [GaTe₄ tetrahedron]", "Al": "4 Te at 2.62 Å [AlTe₄ tetrahedron]", "Te": "1 Al at 2.62 Å, 1 Ga at 2.62 Å and 2 Li at 2.74 and 2.75 Å"}, "lowest_mixture_of_other_formulas": [{"formula": "LiAlTe2", "space_group": "I-42d", "share_of_atoms": 0.5, "formation_energy_eV_per_atom": -0.826, "structure_is_from": "the Materials Project"}, {"formula": "LiGaTe2", "space_group": "I-42d", "share_of_atoms": 0.5, "formation_energy_eV_per_atom": -0.716, "structure_is_from": "the Materials Project"}], "energy_above_that_mixture_meV_per_atom": 1}, "structure": {"cell": {"a": 6.35, "c": 11.738}, "sites": [["Li", "2a", 0, 0, 0], ["Li", "2c", 0, 0.5, 0.25], ["Ga", "2b", 0, 0, 0.5], ["Al", "2d", 0, 0.5, 0.75], ["Te", "8g", 0.2337, 0.2495, 0.6256]], "relaxed_in": "r²SCAN+rVV10", "before_relaxation": {"source": "a calculated one from the Open Quantum Materials Database", "space_group": "I-4", "cell": {"a": 6.414, "c": 11.843}, "sites": [["Li", "2a", 0, 0, 0], ["Li", "2c", 0, 0.5, 0.25], ["Ga", "2b", 0, 0, 0.5], ["Al", "2d", 0, 0.5, 0.75], ["Te", "8g", 0.234, 0.2508, 0.6259]]}}, "notes_on_the_results": {"notes": ["Through its 4 Te, each Li shares corners with 4 Li (Li–Te–Li 104°), 4 Ga and 4 Al. Through its 4 Te, Ga shares corners with 8 Li and 4 Al. Through its 4 Te, Al shares corners with 8 Li and 4 Ga.", "The formation energy is relative to bcc Li, α-Ga, fcc Al and trigonal Te.", "No moments survive from a start with parallel spins.", "The band gap is indirect, from Γ to the zone-boundary point k = (0, 0, 1). The least direct gap lies at Γ. Here k is in the reciprocal axes of the conventional cell."], "on_the_method": {"known_error": "On compounds with a large volume per atom in our tests, it missed measured formation enthalpies by 0.06 eV per atom and volumes by 1.7% on average. Its competing phases and elements may have used any of our builds. Put on one zero, their energies agreed within 0.13 meV per atom in nine of ten, but about one magnetic run in fifty ended in another state."}}, "run_times": {"relaxation_and_ground_state": ["The learned potential PET-MAD, first guess at the structure, which DFT may not use (8 atoms): 20 s on 4 vCPUs (Intel Xeon).", "r²SCAN+rVV10 single point, 3 runs (8 atoms): from 8 s (3×3×3 k-mesh) to 14 s (200 k-points) on 4 vCPUs, summing to 35 s.", "r²SCAN+rVV10 relaxation (8 atoms, 36 k-points, 5 steps): 15 s on 4 vCPUs (Intel Xeon).", "r²SCAN+rVV10 single point with band energies, 2 runs (8 atoms, 36 k-points): 10 s (bands at 11 k-points) and 17 s (bands at 62 k-points) on 4 vCPUs (Intel Xeon).", "r²SCAN+rVV10+SOC single point with band energies, 2 runs (8 atoms, 3×3×3 k-mesh): 5 s (with a search for the band edges over many further k-points) and 7 s (bands at 9 k-points) on 16 vCPUs (AMD EPYC).", "Together these used 9.7 vCPU-minutes."]}}